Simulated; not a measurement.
{"formula": "Mg6Ga5", "space_group": "C2/m", "property": "electric field gradients and quadrupole couplings", "method": {"name": "r²SCAN", "program": "dft", "known_error": "In our tests on 74 crystals, 83 quadrupole couplings of various elements lay typically 10% from the measured ones, and within 25% four times in five, though small ones can be far off."}, "notes": ["The gradients are for atoms at rest. Vzz is the tensor's principal value of largest size. A coupling is the size of eQVzz/h, for the isotope's tabulated quadrupole moment Q (Stone, IAEA, INDC(NDS)-0833, 2021). A site's number counts its element's sites in the structure's order."], "caution": "Some of these results are doubtful; see the notes after them.", "values": {"sites": {"Mg1": {"Vzz_1e21_V_per_m2": 0.82, "asymmetry": 0.06, "isotope": "25Mg", "quadrupole_coupling_size_MHz": 3.92, "highest_NQR_line_MHz": 1.18}, "Mg2": {"Vzz_1e21_V_per_m2": 0.64, "asymmetry": 0.63, "isotope": "25Mg", "quadrupole_coupling_size_MHz": 3.08, "highest_NQR_line_MHz": 0.867}, "Ga1": {"Vzz_1e21_V_per_m2": 5.85, "asymmetry": 0.04, "Vzz_axis": "along c", "isotope": "69Ga", "quadrupole_coupling_size_MHz": 24.2, "highest_NQR_line_MHz": 12.1}, "Ga2": {"Vzz_1e21_V_per_m2": -6.74, "asymmetry": 0.88, "Vzz_axis": "at 90° to its shortest bond (to Ga)", "isotope": "69Ga", "quadrupole_coupling_size_MHz": 27.9, "highest_NQR_line_MHz": 15.6}, "Ga3": {"Vzz_1e21_V_per_m2": 6.23, "asymmetry": 0.01, "Vzz_axis": "at 90° to its shortest bond (to Ga)", "isotope": "69Ga", "quadrupole_coupling_size_MHz": 25.8, "highest_NQR_line_MHz": 12.9}}}, "structure": {"cell": {"a": 8.694, "b": 9.81, "c": 5.395, "beta": 105.83}, "sites": [["Mg", "4i", 0.2973, 0, 0.8029], ["Mg", "8j", 0.2121, 0.3411, 0.7073], ["Ga", "2a", 0, 0, 0], ["Ga", "4g", 0, 0.2736, 0], ["Ga", "4h", 0, 0.1326, 0.5]], "relaxed_in": "r²SCAN", "starting_structure": "a calculated one from the Alexandria database"}, "ground_state": {"method": "r²SCAN", "program": "dft", "energy_above_hull_meV_per_atom": 124, "magnetic_order": "none"}, "notes_on_the_results": {"notes": ["By Löwdin's projections, Ga1's p orbital along the axis of Vzz holds 0.65 electrons, and the two across it 0.96 each on average; Ga2's p orbital along the axis of Vzz holds 1.23 electrons, and the two across it 0.90 each on average; Ga3's p orbital along the axis of Vzz holds 0.68 electrons, and the two across it 1.03 each on average. These counts move charge from anions to cations, so they compare only between sites with like neighbours, and to about 0.03 electron. In our tests such counts followed large changes of a gradient, but not always those of about 10%.", "At Mg1 and Mg2, a coarser mesh of k-points may change the gradient by up to a quarter, or by 0.04 × 10²¹ V/m² where it is small.", "Where the asymmetry is near 1, Vzz's sign and axis say little."]}, "run_times": {"this_property": ["r²SCAN single point with electric field gradients, 2 runs (11 atoms): 10 s (432 k-points) and 16 s (864 k-points) on 16 vCPUs (AMD EPYC).", "r²SCAN single point (11 atoms, 420 k-points): 14 s on 16 vCPUs (AMD EPYC).", "Together these used 11 vCPU-minutes."]}}